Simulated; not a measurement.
{"formula": "As2SeS2", "space_group": "P2_1/c", "property": "Seebeck coefficient against doping and temperature", "of": {"carriers": "electrons"}, "method": {"name": "Boltzmann equation at a constant relaxation time, on r²SCAN's bands with spin–orbit coupling and without rVV10", "program": "The DFT code and BoltzTraP2 26.3.1", "known_error": "In our only tests with gaps over 1 eV in r²SCAN, on three oxides and TiCoSb, whose gaps reach 2.2 eV, it fell short of all 14 measured coefficients, typically by a third. Our checks add no k-points between the lines that a note describes, so a value can occasionally be off by several times what they show, above all where many bands cross near an edge, as in a supercell."}, "notes": ["Each mass is that of one parabolic band with as many electrons and the same conductivity or Seebeck coefficient.", "The values without an axis are for grains of all orientations side by side. In so low a symmetry the axes are the conductivity's principal ones, which are found anew at each doping and temperature.", "While one sign of carrier conducts, the coefficient depends on how the relaxation time changes with energy, and not on its length. The second set of values has scattering in proportion to the density of states, which in doped crystals missed measurements by more, nearly always falling short, and sometimes had the wrong sign.", "The highest power factor is sought among the dopings of 10¹⁷ to 10²¹ per cm³ that give the coefficient the carriers' own sign, and leave the Fermi level within 0.5 eV of the gap.", "Doping only moves the Fermi level in the static crystal's bands, which is crude at 10²¹ per cm³. Phonon drag and polarons are left out, and whether the crystal can be so doped or so heated isn't calculated.", "The remaining notes are on the crystal's structure and ground state.", "The gap in r²SCAN+rVV10 is typically 20 to 30% too narrow, by our tests."], "caution": "The crystal's structure or ground state is in some doubt; see the notes after the results.", "values": {"net_doping_per_cm3": [1e+18, 1e+19, 1e+20, 1e+21], "seebeck_coefficient_microvolt_per_K": {"300 K": [-451, -257, -93, -12], "600 K": [-540, -343, -159, -39], "900 K": [-591, -396, -206, -70]}, "seebeck_coefficient_with_scattering_by_density_of_states_microvolt_per_K": {"300 K": [-407, -215, -60, 19], "600 K": [-489, -293, -111, 18], "900 K": [-535, -338, -148, 5]}, "seebeck_coefficient_by_axis_microvolt_per_K": {"best conducting": {"300 K": [-450, -256, -93, -6], "600 K": [-538, -342, -158, -24], "900 K": [-587, -391, -200, -48]}, "second": {"300 K": [-462, -268, -102, -10], "600 K": [-553, -356, -171, -52], "900 K": [-605, -412, -222, -96]}, "third": {"300 K": [-444, -250, -84, -39], "600 K": [-529, -332, -149, -76], "900 K": [-584, -392, -206, -106]}}, "conductivity_over_relaxation_time_1e18_per_ohm_m_s": {"300 K": [0.047, 0.47, 4.5, 27], "600 K": [0.045, 0.45, 4.3, 26], "900 K": [0.041, 0.4, 3.8, 24]}, "conductivity_over_relaxation_time_by_axis_1e18_per_ohm_m_s": {"best conducting": {"300 K": [0.093, 0.93, 8.8, 50], "600 K": [0.087, 0.87, 8.2, 46], "900 K": [0.078, 0.78, 7.3, 42]}, "second": {"300 K": [0.026, 0.26, 2.8, 20], "600 K": [0.027, 0.27, 2.7, 20], "900 K": [0.026, 0.26, 2.6, 20]}, "third": {"300 K": [0.023, 0.23, 2.0, 11], "600 K": [0.02, 0.2, 1.8, 12], "900 K": [0.018, 0.17, 1.6, 12]}}, "undoped_seebeck_coefficient_microvolt_per_K": {"600 K": -318, "900 K": -285}, "undoped_seebeck_coefficient_with_scattering_by_density_of_states_microvolt_per_K": {"600 K": -830, "900 K": -625}, "undoped_seebeck_coefficient_by_axis_microvolt_per_K": {"best conducting": {"600 K": -701, "900 K": -518}, "second": {"600 K": null, "900 K": -45}, "third": {"600 K": 67, "900 K": 22}}, "undoped_conductivity_over_relaxation_time_1e18_per_ohm_m_s": {"600 K": 2.9e-05, "900 K": 0.0032}, "undoped_conductivity_over_relaxation_time_by_axis_1e18_per_ohm_m_s": {"best conducting": {"600 K": 4.4e-05, "900 K": 0.005}, "second": {"600 K": 2.5e-05, "900 K": 0.0026}, "third": {"600 K": 1.7e-05, "900 K": 0.0018}}, "undoped_carriers_of_each_sign_per_cm3": {"600 K": 410000000000000.0, "900 K": 5.4e+16}, "fermi_level_above_the_conduction_band_bottom_eV": {"300 K": [-0.07, -0.01, 0.1, 0.4], "600 K": [-0.2, -0.07, 0.08, 0.39], "900 K": [-0.35, -0.17, 0.04, 0.36]}, "conductivity_mass_in_electron_masses": {"300 K": [0.59, 0.6, 0.62, 1.0], "600 K": [0.63, 0.63, 0.66, 1.1], "900 K": [0.7, 0.7, 0.73, 1.2]}, "seebeck_mass_in_electron_masses": {"300 K": [0.72, 0.72, 0.72, 0.39], "600 K": [0.72, 0.72, 0.72, 0.66], "900 K": [0.72, 0.72, 0.73, 0.8]}, "highest_power_factor_over_relaxation_time_1e10_W_per_m_K2_s": {"300 K": 4.2, "600 K": 11, "900 K": 17}, "doping_at_that_power_factor_per_cm3": {"300 K": 5e+19, "600 K": 1e+20, "900 K": 2e+20}, "seebeck_coefficient_at_that_power_factor_microvolt_per_K": {"300 K": -138, "600 K": -146, "900 K": -155}, "gap_of_these_bands_eV": 1.26}, "structure": {"cell": {"a": 4.483, "b": 9.458, "c": 11.921, "beta": 107.48}, "sites": [["As", "4e", 0.053, 0.1288, 0.2785], ["As", "4e", 0.2881, 0.673, 0.9833], ["Se", "4e", 0.1802, 0.0825, 0.6633], ["S", "4e", 0.0602, 0.7044, 0.5987], ["S", "4e", 0.3688, 0.6313, 0.3831]], "relaxed_in": "r²SCAN+rVV10", "starting_structure": "a calculated one from the Alexandria database"}, "ground_state": {"method": "r²SCAN+rVV10", "program": "dft", "energy_above_hull_meV_per_atom": 20, "magnetic_order": "none"}, "notes_on_the_results": {"notes": ["The bands have a gap of 1.26 eV, against a gap of 1.26 eV without spin–orbit coupling.", "Within 0.3 eV of their bottom, the conduction bands have minima at Γ (one valley).", "The sums count the calculated bands' states within 1.2 eV of the band edges, with BoltzTraP2's limit on the Fermi function's argument (fd._FD_XMAX) set to 60. For the second set, our script finds the mean squared velocity at each energy in bins of 0.005 meV, on up to eight randomly shifted k-meshes.", "BoltzTraP2 interpolated the bands from 1,388 k-points that symmetry leaves distinct, and misses further points near the edges by about 1 meV. The crystal's lattice planes lie up to 11.4 Å apart, so each k-point near a band edge was put on a line of 16 across the zone, at right angles to those planes. As a check, the sums were repeated with lines of half as many, and with a Fourier series that is smoother from one line to the next, each time with other random shifts. That changes the given tables of Seebeck coefficients and conductivities by 3% or less, with a coefficient's size taken as at least 86 μV/K and at most 500. Any that it changes by over 5%, or doesn't give, is null, as is an axis's coefficient wherever its conductivity is. So is any mass or power factor that rests on one, or itself changes by over 10%, or whose best doping isn't settled.", "The undoped values hang on the gap, and the coefficient above all on the assumption that electrons and holes have the same relaxation time. At 600 and 900 K they hold only for a perfect crystal, since a real one's defects can outnumber so few carriers. At 300 K so few carriers cross the gap that they aren't given.", "The remaining notes are on the crystal's structure and ground state.", "The crystal lies 20 meV per atom above another structure of this formula, one from our own calculations in space group P2_1/c too but with its atoms arranged differently."]}, "run_times": {"this_property": ["r²SCAN single point, 2 runs (20 atoms): 12 s (20 k-points) and 32 s (84 k-points) on 4 vCPUs (Intel Xeon 6975P-C).", "r²SCAN single point with band energies, 2 runs (20 atoms, 20 k-points): 24 s (bands at 19 k-points) and 32 s (bands at 63 k-points) on 4 vCPUs.", "r²SCAN+SOC single point with band energies, 3 runs (20 atoms, 20 k-points): from 37 s (bands at 30 k-points) to 2.3 min (bands at 152 k-points) on 16 vCPUs (AMD EPYC), summing to 4.5 min.", "r²SCAN+SOC single point with band energies, 7 runs (20 atoms, 20 k-points): from 1.7 min to 3.6 min (both of those: bands at 162 k-points) on 16 vCPUs (Intel Xeon), summing to 19 min.", "BoltzTraP2, band interpolation and Boltzmann transport, 3 runs (20 atoms, 17 bands): from 13 s (700 irreducible k-points) to 30 s (1,388 irreducible k-points) on 4 vCPUs (AMD EPYC), summing to 63 s.", "BoltzTraP2, band interpolation and search for valleys (20 atoms, 17 bands, 261 irreducible k-points): 3 s on 4 vCPUs (AMD EPYC).", "Together these used 6.5 vCPU-hours."]}}